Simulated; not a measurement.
{"formula": "Nb3VS8", "space_group": "R-3m", "property": "Bader charges", "method": {"name": "r²SCAN+rVV10, with Bader's analysis of the density", "program": "our DFT code", "known_error": "In our tests on over 100 crystals, our DFT code's and VASP's mean charges of an element differed by 0.01 e in the median, and by about 0.3 e at most, in perchlorates, where our DFT code's match a calculation with all the electrons."}, "notes": ["A Bader charge is not an oxidation state: in a salt it's usually smaller, and in an alloy it also counts how the atoms share the space.", "Our own script averages the atoms' charges, and gives any maximum of the density on a bond between two like atoms of a non-metal or metalloid to those atoms.", "Electrons between the atoms, as in an electride, count as an atom's unless the density has a maximum there.", "The remaining notes are on the crystal's structure and ground state.", "Without a U, r²SCAN+rVV10 can turn an insulating sulfide or selenide with moments into a metal, as r²SCAN did GaV₄S₈ in our tests, though most such metals had no gap in HSE06 either.", "r²SCAN+rVV10 can give a metal moments that are too large, or that the real one lacks, and can choose the wrong order."], "caution": "The crystal's structure or ground state is in some doubt; see the notes after the results.", "values": {"mean_charges_e": {"Nb": 1.9, "V": 1.5, "S": -0.9}, "mean_basin_volumes_Å3": {"Nb": 11.9, "V": 9.3, "S": 24.0}}, "structure": {"cell": {"a": 6.748, "c": 18.057}, "sites": [["Nb", "9d", 0.5, 0, 0.5], ["V", "3b", 0, 0, 0.5], ["S", "6c", 0, 0, 0.2511], ["S", "18h", 0.164, 0.836, 0.582]], "relaxed_in": "r²SCAN+rVV10", "starting_structure": "a calculated one from the Alexandria database"}, "ground_state": {"method": "r²SCAN+rVV10", "program": "our DFT code", "energy_above_hull_meV_per_atom": 64, "magnetic_order": "antiferromagnetic"}, "notes_on_the_results": {"notes": ["The remaining notes are on the crystal's structure and ground state.", "A non-collinear magnetic order, of which none was calculated, is likely to be lower."]}, "run_times": {"this_property": ["Our DFT code, r²SCAN+rVV10 single point with Bader charges (24 atoms, 200 k-points, spin-polarised): 1.9 min on 16 vCPUs (AMD EPYC)."]}}